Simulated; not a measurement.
{"formula": "Sr2Mg3Zn4Al", "space_group": "P-4m2", "property": "electric field gradients and quadrupole couplings", "method": {"name": "r²SCAN", "program": "dft", "known_error": "In our tests on 74 crystals, 83 quadrupole couplings of various elements lay typically 10% from the measured ones, and within 25% four times in five, though small ones can be far off."}, "notes": ["The gradients are for atoms at rest. Vzz is the tensor's principal value of largest size. A coupling is the size of eQVzz/h, for the isotope's tabulated quadrupole moment Q (Stone, IAEA, INDC(NDS)-0833, 2021). A site's number counts its element's sites in the structure's order."], "caution": "Some of these results are doubtful; see the notes after them.", "structure": {"cell": {"a": 4.553, "c": 11.196}, "sites": [["Sr", "2g", 0, 0.5, 0.2482], ["Mg", "1a", 0, 0, 0], ["Mg", "2g", 0, 0.5, 0.6292], ["Zn", "1c", 0.5, 0.5, 0.5], ["Zn", "1d", 0, 0, 0.5], ["Zn", "2g", 0, 0.5, 0.8728], ["Al", "1b", 0.5, 0.5, 0]], "relaxed_in": "r²SCAN", "starting_structure": "a calculated one from the Alexandria database"}, "values": {"sites": {"Sr": {"Vzz_1e21_V_per_m2": 1.14, "asymmetry": 0.81, "isotope": "87Sr", "quadrupole_coupling_size_MHz": 8.39, "highest_NQR_line_MHz": 1.32}, "Mg1": {"Vzz_1e21_V_per_m2": 0.17, "asymmetry": 0.0, "isotope": "25Mg", "quadrupole_coupling_size_MHz": 0.83, "highest_NQR_line_MHz": 0.249}, "Mg2": {"Vzz_1e21_V_per_m2": 0.09, "asymmetry": 0.05, "isotope": "25Mg", "quadrupole_coupling_size_MHz": 0.417, "highest_NQR_line_MHz": 0.125}, "Zn1": {"Vzz_1e21_V_per_m2": -2.28, "asymmetry": 0.0, "isotope": "67Zn", "quadrupole_coupling_size_MHz": 6.74, "highest_NQR_line_MHz": 2.02}, "Zn2": {"Vzz_1e21_V_per_m2": -1.33, "asymmetry": 0.0, "isotope": "67Zn", "quadrupole_coupling_size_MHz": 3.91, "highest_NQR_line_MHz": 1.17}, "Zn3": {"Vzz_1e21_V_per_m2": -2.69, "asymmetry": 0.22, "isotope": "67Zn", "quadrupole_coupling_size_MHz": 7.94, "highest_NQR_line_MHz": 2.36}, "Al": {"Vzz_1e21_V_per_m2": 0.49, "asymmetry": 0.0, "Vzz_axis": "along c", "isotope": "27Al", "quadrupole_coupling_size_MHz": 1.74, "highest_NQR_line_MHz": 0.523}}}, "ground_state": {"method": "r²SCAN", "program": "dft", "energy_above_hull_meV_per_atom": 73, "magnetic_order": "none"}, "notes_on_the_results": {"notes": ["At Al, a coarser mesh of k-points changes the gradient by 8%.", "By Löwdin's projections, Al's p orbital along the axis of Vzz holds 1.01 electrons, and the two across it 1.13 each on average. These counts move charge from anions to cations, so they compare only between sites with like neighbours, and to about 0.03 electron. In our tests an imbalance of under 0.2 electron followed the gradient poorly.", "At Sr, Mg1, Mg2, Zn1, Zn2 and Zn3, a coarser mesh of k-points may change the gradient by up to a quarter, or by 0.04 × 10²¹ V/m² where it is small.", "Where the asymmetry is near 1, Vzz's sign and axis say little."]}, "run_times": {"this_property": ["r²SCAN single point with electric field gradients (10 atoms, 1,620 k-points): 25 s on 16 vCPUs (AMD EPYC).", "r²SCAN single point with electric field gradients (10 atoms, 784 k-points): 53 s on 4 vCPUs (AMD EPYC).", "r²SCAN single point (10 atoms, 384 k-points): 40 s on 4 vCPUs (AMD EPYC).", "Together these used 13 vCPU-minutes."]}}